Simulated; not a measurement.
{"formula": "NaCl", "space_group": "Fm-3m", "property": "sound speeds, the Debye temperature, and rough estimates of the thermal conductivity", "method": {"name": "Christoffel's equation for sound, starting from the crystal as relaxed in RPBE", "program": "dft", "run_in": "RPBE", "by_quantity": ["Debye temperature, longitudinal speed of sound, transverse speed of sound: RPBE, from the elastic constants"], "in_general": "The elastic constants, from strained cells in the ground state's own method, give the speeds and the Debye temperature. Cahill's model gives the conductivity of a glass, and Slack's formula a rough one for the crystal, with no scattering calculated and the anharmonicity guessed from Poisson's ratio. In our test on 51 measured crystals, with r²SCAN's elastic constants, Slack's was typically off by a factor of 2.6, either way. The ground state's own program gives the stresses. Our own scripts fit the elastic constants to them, and apply the published formulas."}, "values": {"longitudinal_sound_speed_of_a_polycrystal_in_km/s": 4.32, "shear_sound_speed_of_a_polycrystal_in_km/s": 2.52, "Debye_mean_of_the_sound_speeds_in_km/s": 2.79, "highest_sound_speed_in_any_direction_in_km/s": 4.35, "lowest_sound_speed_in_any_direction_in_km/s": 2.49, "acoustic_impedance_of_a_polycrystal_in_MRayl": 8.4, "Debye_temperature_from_the_elastic_constants_in_K": 285, "least_lattice_thermal_conductivity_at_300_K_by_Cahill's_model_in_W/(m_K)": 0.58, "lattice_thermal_conductivity_at_300_K_by_Slack's_formula_in_W/(m_K)": 6.2}, "structure": {"cell": {"a": 5.841}, "sites": [["Na", "4a", 0, 0, 0], ["Cl", "4b", 0.5, 0.5, 0.5]], "relaxed_in": "RPBE", "starting_structure": "a measured one from the Crystallography Open Database"}, "notes_on_the_results": {"notes": ["Sound, from the elastic constants by the DFT code's RPBE: in a polycrystal 4.32 km/s lengthwise and 2.52 in shear, from a bulk modulus of 19.8 GPa, a shear modulus of 12.4 GPa and a density of 1.95 g/cm³. Its acoustic impedance is 8.4 MRayl.", "The three waves' speeds in km/s are 4.35, 2.49 and 2.49 along a. Over all directions they range from 2.49 to 4.35.", "Debye temperature: 285 K, from a mean speed of 2.79 km/s, which is over the single crystal's directions and weights the slowest waves most.", "Cahill's model gives 0.58 W/(m K) at 300 K for the conductivity that its lattice would have as a glass, which is roughly the least that it could have.", "Slack's formula gives 6.2 W/(m K) at 300 K, for 2 atoms in the primitive cell and a Grüneisen parameter of 1.46, which is only guessed from Poisson's ratio, 0.24. No scattering of phonons was calculated."]}, "run_times": {"this_calculation": ["RPBE relaxation in a fixed cell for the elastic constants, 2 runs (2 atoms, 7×7×7 k-mesh, 1 step): 1 s each on 4 vCPUs (Intel Xeon)."]}}